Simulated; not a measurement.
{"formula": "YAmV2O8", "space_group": "I-4m2", "property": "altermagnetism and spin splitting", "method": {"name": "r²SCAN", "program": "dft", "known_error": "Its classing of a given order agreed with a second analysis for all 137 antiferromagnets in our tests, so it is as sure as the calculated order and structure."}, "notes": ["These values belong to the calculated collinear order, which may well not be the real one, and another order would have others.", "The values leave out spin–orbit coupling.", "The remaining notes are on the crystal's structure and ground state.", "Nearly all the compounds of Am from which the hull is built are copies of like elements' compounds, so a missing competing phase is likelier than usual.", "A partly filled 5f shell has several states in r²SCAN, and a calculation can end in one that is up to 0.1 eV per atom above the lowest, with another gap and another ranking of the magnetic orders. In our tests against measurement, r²SCAN bound trivalent americium too weakly, by about 0.8 eV for each Am atom, and tetravalent by 0.4. So it can make americium divalent where it really isn't.", "The moments on americium are the spins alone, without the orbital moment. In trivalent americium, the usual kind, the orbital moment cancels the spin, so americium may really have no moment.", "r²SCAN puts the filled 5f levels of americium too high and the empty ones too low, so the real gap may be much wider than r²SCAN's, as it was by 1.5 to 2 eV in our tests of three dioxides.", "The ground state's two gaps alone don't show whether spin–orbit coupling has inverted the bands.", "With spin–orbit coupling a gap in r²SCAN is usually too narrow, unless the bands are inverted, so it needn't be nearer the real one than the gap without.", "r²SCAN can choose the wrong magnetic order, or give one to a crystal that really has none."], "structure": {"cell": {"a": 7.215, "c": 6.347}, "sites": [["Y", "2a", 0, 0, 0], ["Am", "2c", 0, 0.5, 0.25], ["V", "2b", 0, 0, 0.5], ["V", "2d", 0, 0.5, 0.75], ["O", "8i", 0.1801, 0, 0.6752], ["O", "8i", 0.3148, 0, 0.0817]], "relaxed_in": "r²SCAN", "starting_structure": "a guess, made by putting other elements into another crystal's structure, with its cell estimated from like compounds, by learned potentials and a fit to DFT's volumes"}, "values": {"is_altermagnet": false, "largest_spin_moment_within_a_sphere_μB": 5.39}, "ground_state": {"method": "r²SCAN", "program": "dft", "energy_above_hull_meV_per_atom": 4, "magnetic_order": "antiferromagnetic"}, "notes_on_the_results": {"notes": ["In the calculated order, spins are opposed in half of the Am–Am pairs at 6.01 Å and in none at 6.35 Å. The real crystal's pattern can be another.", "It isn't an altermagnet, since a translation takes one spin's atoms to the other's, which makes the two spins' bands the same at every k-point. None of the orders that were searched is one."]}}